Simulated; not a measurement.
{"formula": "Pt2Ag5", "space_group": "C2/m", "property": "optical response and colour of a metal", "method": {"name": "r²SCAN", "program": "dft", "known_error": "In our tests on 21 metals, its reflectance near 633 nm missed the measured one by 4 percentage points in the median, but by 19 to 28 in copper, TiN and AuAl₂, and in an earlier test by 38 in VN."}, "notes": ["The spectrum is that of independent particles, without local fields or spin–orbit coupling. The free electrons' damping isn't calculated, but taken as 0.1 eV. The transitions between bands are smeared by 0.1 eV, and their lifetimes, which would smooth peaks and dips, are left out.", "A reflectance is a flat surface's at normal incidence, and the colour is that of its mirror reflection in daylight. They and ε are means over polarisations. The film is free-standing and has that mean ε, and the sunlight is AM1.5G. The sphere is far smaller than the wavelength, and a value for a range is a mean over photon energy.", "r²SCAN puts the filled d bands of Ag too high, so any transitions from them begin too low, in a true metal by some tenths of an eV.", "The lowest plasmon is taken as the first energy at which ε₁ rises through zero with an ε₂ under 2, or under 5 if that zero is sharp."], "values": {"unscreened_plasma_energy_of_free_electrons_eV": 5.33, "least_unscreened_plasma_energy_over_polarisations_eV": 4.98, "polarisation_of_plasmon_and_onset": "in the direction in which the crystal conducts best", "lowest_plasmon_eV": null, "interband_onset_eV": null, "reflectance_percent": {"450 nm": 53, "550 nm": 59, "633 nm": 62, "650 nm": 63}, "permittivity_at_633_nm": {"ε1": -8.0, "ε2": 15}, "interband_ε2": {"0.5 eV": 82, "0.75 eV": 44, "1 eV": 29, "1.25 eV": 22, "1.5 eV": 22, "2 eV": 14, "3 eV": 10, "5 eV": 4.4}, "plasmonic_quality_−ε1/ε2_at_633_nm": 0.54, "colour_CIELAB": {"L*": 81, "a*": 0, "b*": 5, "C*": 5}, "sunlight_absorbed_by_an_opaque_piece_percent": 34, "daylight_through_a_10_nm_film_percent": 29, "width_of_hyperbolic_range_eV": 0.0, "absorption_of_a_small_sphere_in_water_um2_per_um3": {"400 to 700 nm": 21, "700 to 1350 nm": 4.9}, "mean_interband_ε2_from_800_to_2500_nm": 35}, "structure": {"cell": {"a": 9.111, "b": 4.074, "c": 6.298, "beta": 96.91}, "sites": [["Pt", "4i", 0.2825, 0, 0.8633], ["Ag", "2a", 0, 0, 0], ["Ag", "4i", 0.1463, 0, 0.4285], ["Ag", "4i", 0.4311, 0, 0.2833]], "relaxed_in": "r²SCAN", "starting_structure": "a calculated one from the Alexandria database"}, "ground_state": {"method": "r²SCAN", "program": "dft", "energy_above_hull_meV_per_atom": 39, "magnetic_order": "none"}, "notes_on_the_results": {"notes": ["The free electrons' plasma energy is 5.33 eV (5.7 perpendicular to the bc plane, 5.3 along b and 5.0 along c). The plasmon is given for light polarised in the direction in which the crystal conducts best. That polarisation's ε₁ first rises through zero at 6.81 eV, but with an ε₂ of 3.0 that is too damped to count as a plasmon. With such a loss a zero counts only if its width is under a fifth of its energy, and this one's width is more than that energy. That polarisation has no plasmon up to 24 eV.", "For light polarised in the direction in which the crystal conducts best, the ε₂ of the transitions between bands is already over 1 at 0.3 eV, the lowest energy that is looked at, so no onset is given.", "The absorption of a small sphere of it in water has no strong, clear peak between 0.5 and 5 eV, but rises to 94 μm² per μm³ by 5 eV. The sphere's plasmon needs ε₁ near −3.5 and a small ε₂.", "From 6.43 eV to 7.02 eV, ε₁ is negative for one polarisation and positive for another. But to count as hyperbolic it has to be larger in size than ε₂ in both, and no such range is 0.05 eV wide. Within that stretch it comes nearest at 6.74 eV, where ε is −0.13 + 3.2i at 30° from a and 0.12 + 3.0i at 37° from c."]}, "run_times": {"this_property": ["r²SCAN single point with independent-particle optics (7 atoms, 576 k-points, 113 bands, k·p interpolation between the k-points): 2.4 min on 4 vCPUs (AMD EPYC)."]}}